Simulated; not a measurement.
{"formula": "CaB3O5(OH)", "space_group": "Pna2_1", "property": "piezoelectric response", "method": {"name": "r²SCAN, from the Berry phases and stresses of strained cells, the Born charges and the vibrations at Γ, at 0 K", "program": "dft", "known_error": "In our tests of r²SCAN on three crystals like wurtzite, d₃₃ was 2 to 20% from the measured one, and a soft crystal's coefficients, or those whose electrons' and atoms' parts largely cancel, can be much further off."}, "notes": ["The H nuclei's zero-point motion is left out, and can change the response greatly where a hydrogen bond is short or a group of atoms turns easily.", "The coefficients are the independent ones of one domain, in Voigt's notation, with x along a and y in the plane of a and b. e is for a held strain, and d for a free crystal. Both change sign in the inverted crystal.", "The remaining notes are on the crystal's structure and ground state.", "The gap in r²SCAN is typically 20 to 30% too narrow, by our tests."], "values": {"largest_longitudinal_e_C_per_m2": 0.84, "largest_longitudinal_d_pC_per_N": 4.9, "largest_shear_d_pC_per_N": 5.6, "size_of_hydrostatic_d_pC_per_N": 3.3, "largest_longitudinal_g_mV_m_per_N": 66.2, "largest_thickness_coupling_k2_percent": 5.0, "largest_shear_thickness_coupling_k2_percent": 2.5, "largest_clamped_film_e31f_C_per_m2": 0.28, "largest_harvesting_figure_GPa": 1.3, "e_C_per_m2": {"e15": 0.27, "e24": -0.01, "e31": 0.17, "e32": 0.07, "e33": 0.84}, "d_pC_per_N": {"d15": 5.6, "d24": -0.3, "d31": 0.0, "d32": -1.5, "d33": 4.9}, "elastic_constants_GPa": {"C11": 197, "C12": 80.4, "C13": 61.8, "C22": 155, "C23": 62.8, "C33": 192, "C44": 57.4, "C55": 47.1, "C66": 57.0}}, "structure": {"cell": {"a": 13.479, "b": 6.949, "c": 4.387}, "sites": [["Ca", "4a", 0.0949, 0.205, 0], ["H", "4a", 0.0462, 0.483, 0.4731], ["B", "4a", 0.0716, 0.7128, 0.0333], ["B", "4a", 0.1439, 0.8444, 0.5529], ["B", "4a", 0.2309, 0.5946, 0.8373], ["O", "4a", 0.0319, 0.3463, 0.4561], ["O", "4a", 0.0699, 0.7551, 0.3569], ["O", "4a", 0.0966, 0.8801, 0.848], ["O", "4a", 0.1429, 0.5497, 0.9753], ["O", "4a", 0.1774, 0.0278, 0.4202], ["O", "4a", 0.2325, 0.7216, 0.5982]], "relaxed_in": "r²SCAN", "starting_structure": "a calculated one from the Materials Project"}, "ground_state": {"method": "r²SCAN", "program": "dft", "energy_above_hull_meV_per_atom": 0, "magnetic_order": "none"}, "notes_on_the_results": {"notes": ["The longitudinal e is largest in size along c, at +0.84 C/m². Of that, −0.15 comes from the electrons with the atoms held, and +0.99 from the atoms' shifts, to which the vibration at 159 cm⁻¹ (48% O, 40% Ca and 12% B, by kinetic energy) gives +0.56.", "A plate's most nearly longitudinal thickness vibration has a coupling k² of up to 5.0%, with the plate's normal along c. Along it, the static permittivity with the cell held is 7.9, and the stiffness against stretching is 192 GPa. A shear thickness vibration's k² is up to 2.5%, with the normal along a. Its motion is along (x, y, z) = (0.00, 0.00, 1.00), with an e of 0.27 C/m² in size and a stiffness at zero field of 47.1 GPa. The static permittivity along that normal is 6.5.", "In a film that its substrate holds in the plane, the transverse coefficient e₃₁,f, which is the charge on its faces for a stretch in the plane, is up to 0.28 C/m² in size, with the film's normal along (x, y, z) = (0.00, 0.87, 0.49). With that normal, e₃₁,f is +0.28 C/m² for a stretch along (x, y, z) = (0.00, −0.49, 0.87), against +0.07 for one across that. Of the +0.28, −0.27 comes from the electrons with the atoms held, and +0.55 from the atoms' shifts, to which the vibration at 218 cm⁻¹ (62% O and 32% Ca, by kinetic energy) gives +0.30. The harvesting figure e₃₁,f²/ε is up to 1.3 GPa, with the normal along (x, y, z) = (0.00, 0.88, 0.48), where the film's relative permittivity is 6.7.", "In size, the largest longitudinal d is 4.9 pC/N, along c. The largest voltage coefficient g of a plate with electrodes on its faces, which is d over the free crystal's permittivity, both along its normal, is 66.2 mV m/N, along c. The largest shear coefficient of any cut is 5.6 pC/N in size, with the field along a, and the shear in a plane that contains the field. The hydrostatic coefficient, which is the polarisation that an equal pressure on all sides gives, is 3.3 pC/N in size. For a field along the polar axis, in whichever sense gives the larger result, the least of the three principal strain coefficients is −1.5 pC/N."]}, "run_times": {"this_property": ["r²SCAN DFPT Γ-point phonons, permittivity and Born charges with their ground state (44 atoms, 24 k-points, further k-points of its own for the field's response): 93 s on 16 vCPUs (AMD EPYC).", "r²SCAN single point with Berry-phase polarisation, 7 runs (44 atoms, 48 k-points): 9 to 14 s each on 16 vCPUs, summing to 84 s.", "Together these used 47 vCPU-minutes."]}}